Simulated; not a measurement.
{"formula": "NpOS", "space_group": "P4/nmm", "property": "optical response and colour of a metal", "method": {"name": "r²SCAN", "program": "dft", "known_error": "In our tests on 21 metals, its reflectance near 633 nm missed the measured one by 4 percentage points in the median, but by 19 to 28 in copper, TiN and AuAl₂, and in an earlier test by 38 in VN."}, "notes": ["The spectrum is that of independent particles, without local fields or spin–orbit coupling. The free electrons' damping isn't calculated, but taken as 0.1 eV. The transitions between bands are smeared by 0.1 eV, and their lifetimes, which would smooth peaks and dips, are left out.", "A reflectance is a flat surface's at normal incidence, and the colour is that of its mirror reflection in daylight. They and ε are means over polarisations. The film is free-standing and has that mean ε, and the sunlight is AM1.5G. The sphere is far smaller than the wavelength, and a value for a range is a mean over photon energy.", "The remaining notes are on the crystal's structure and ground state.", "A partly filled 5f shell has several states in r²SCAN, and a calculation can end in one that is up to 0.1 eV per atom above the lowest, with another gap and another ranking of the magnetic orders.", "The ground state's moments on neptunium are the spins alone, without the orbital moments that spin–orbit coupling brings. The real moments on neptunium, and their order, may be quite different, or they may vanish.", "r²SCAN puts the filled 5f levels of neptunium too high and the empty ones too low, which can close a gap, and then makes its magnetic order unreliable.", "Without a U, r²SCAN can turn an insulating oxide or halide with moments into a metal.", "r²SCAN can give a metal moments that are too large, or that the real one lacks, and can choose the wrong order."], "caution": "Some of these results are doubtful; see the notes after them.", "structure": {"origin_choice": 2, "cell": {"a": 3.821, "c": 6.723}, "sites": [["Np", "2c", 0.25, 0.25, 0.1966], ["O", "2a", 0.75, 0.25, 0], ["S", "2c", 0.25, 0.25, 0.6347]], "relaxed_in": "r²SCAN", "starting_structure": "a measured one from the Crystallography Open Database"}, "values": {"unscreened_plasma_energy_of_free_electrons_eV": null, "polarisation_of_plasmon_and_onset": "none, as they are those of the mean ε", "lowest_plasmon_eV": null, "interband_onset_eV": null, "reflectance_percent": {"450 nm": 29, "550 nm": 29, "633 nm": 29, "650 nm": 29}, "permittivity_at_633_nm": {"ε1": 8.0, "ε2": 5.7}, "interband_ε2": {"0.5 eV": 5.4, "0.75 eV": 5.0, "1 eV": 4.7, "1.25 eV": 5.0, "1.5 eV": 6.5, "2 eV": 5.6, "3 eV": 6.6, "5 eV": 4.1}, "colour_CIELAB": {"L*": 61, "a*": -1, "b*": 0, "C*": 1}, "sunlight_absorbed_by_an_opaque_piece_percent": 69, "daylight_through_a_10_nm_film_percent": 52, "width_of_hyperbolic_range_eV": null, "absorption_of_a_small_sphere_in_water_um2_per_um3": {"400 to 700 nm": 10, "700 to 1350 nm": 3.8}, "mean_interband_ε2_from_800_to_2500_nm": 5.3}, "ground_state": {"method": "r²SCAN", "program": "dft", "energy_above_hull_meV_per_atom": 0, "magnetic_order": "ferromagnetic"}, "notes_on_the_results": {"notes": ["In this method it is a semimetal, whose few free carriers depend on how the Fermi level is smeared. Their plasma energy comes out about 0.7 eV (0.8 across c and 0.1 along c), which is too rough to count as a value, and the plasmon gets none either.", "Up to 8 eV, the mean ε₂ of the transitions between bands has local peaks of 6.6 at 1.6 eV, 6.7 at 3.2 eV and 9.2 at 7.2 eV. It is already over 1 at 0.3 eV, the lowest energy that is looked at, so no onset is given.", "At 633 nm, depending on the polarisation, the reflectance runs from 27 to 31%, a contrast of 4 points.", "Between 0.5 and 5 eV, a small sphere of it in water absorbs with its most prominent peak at 3.77 eV, where its cross-section for each volume is 26 μm² per μm³ and ε is 2.9 + 5.3i for the polarisation that absorbs most. The sphere's plasmon needs ε₁ near −3.5 and a small ε₂.", "From 7.78 eV to 8 eV, the highest that is looked at, ε₁ is negative for one polarisation and positive for another. But to count as hyperbolic it has to be larger in size than ε₂ in both, and no such range is 0.05 eV wide. Within that stretch it comes nearest at 7.99 eV, where ε is 2.1 + 8.0i across c and −0.47 + 7.8i along c.", "These are the figures of the magnetic order that is given, and can change much with that order. The plasma energy and colour can be far off if the moments are false. Correlation, which makes the electrons of a narrow f band heavier, is left out, so the real plasma energies are probably lower. Its magnetic order, with its orbitals, has less symmetry than the structure, and so adds to any difference between polarisations. Domains, or warmth, would average that part out. r²SCAN misplaces the f levels of Np, so the transitions from or to them are unreliable.", "The order of its spins splits polarisations that the structure makes alike, so its contrast between polarisations and any hyperbolic range may owe something to that order, and aren't given as values.", "The remaining notes are on the crystal's structure and ground state.", "A distortion to a lower symmetry strains the crystal by up to 0.2% and shifts atoms by up to 0.02 Å, which is averaged out in the structure that is given."]}, "run_times": {"this_property": ["r²SCAN single point with independent-particle optics (6 atoms, 392 k-points, 54 empty bands, spin-polarised): 36 min on 4 vCPUs (AMD EPYC)."]}}